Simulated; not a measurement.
{"formula": "C3H10Br3NSn", "space_group": "P2_1", "property": "spin–orbit splittings at the band edges", "method": {"name": "r²SCAN with spin–orbit coupling", "program": "dft", "known_error": "In our tests on 11 semiconductors with no atom heavier than tellurium, r²SCAN's split-off energies were typically 5% under the measured ones (in Carrier and Wei, arXiv:cond-mat/0403409), while its gaps are usually too narrow, and its spin splittings have had only one test against measurement (Sakano et al., arXiv:1205.3005)."}, "notes": ["The bands, and so the gap, were made self-consistent with spin–orbit coupling, with no atom moved.", "Coordinates of k are in the reciprocal axes of the conventional cell.", "The remaining notes are on the crystal's structure and ground state.", "In a crystal of molecules, the gap in r²SCAN+rVV10 was typically 35 to 45% narrower than by G₀W₀ in our tests.", "With spin–orbit coupling a gap in r²SCAN+rVV10 is usually too narrow, so it needn't be nearer the real one than the gap without."], "structure": {"cell": {"a": 6.172, "b": 12.323, "c": 6.41, "beta": 95.9}, "sites": [["N", "2a", 0.0297, -0.0023, 0.0862], ["H", "2a", 0.0816, 0.5521, 0.6328], ["H", "2a", 0.0814, 0.9278, 0.7958], ["H", "2a", 0.0645, 0.1505, 0.9484], ["H", "2a", 0.1682, 0.5008, 0.2003], ["H", "2a", 0.1289, 0.9425, 0.17], ["H", "2a", 0.1384, 0.3707, 0.0792], ["H", "2a", 0.2516, 0.4539, 0.7749], ["H", "2a", 0.2455, 0.5907, 0.8674], ["H", "2a", 0.2187, 0.1316, 0.1981], ["H", "2a", 0.3029, 0.0681, 0.9683], ["Sn", "2a", 0.4278, 0.774, 0.4926], ["C", "2a", 0.0546, 0.4451, 0.1147], ["C", "2a", 0.1512, 0.5255, 0.787], ["C", "2a", 0.1646, 0.0944, 0.0479], ["Br", "2a", -0.0114, 0.7652, 0.4464], ["Br", "2a", 0.423, 0.7893, 0.0731], ["Br", "2a", 0.419, 0.9906, 0.5386]], "relaxed_in": "r²SCAN+rVV10", "starting_structure": "a measured one from the Crystallography Open Database"}, "values": {"r²SCAN_gap_without_the_coupling_eV": 2.85, "r²SCAN_gap_with_the_coupling_eV": 2.63, "valence_top_at": "near k = (0.5, 0, −0.46)", "conduction_bottom_at": "near k = (0.46, 0, −0.44)", "valence_spin_splitting_meV": 19, "valence_spin_splitting_coefficient_α_eV_Å": 0.24, "conduction_spin_splitting_meV": 130, "conduction_spin_splitting_coefficient_α_eV_Å": 1.0}, "ground_state": {"method": "r²SCAN+rVV10", "program": "dft", "energy_above_hull_meV_per_atom": 67, "magnetic_order": "none"}, "notes_on_the_results": {"notes": ["Without the coupling, the conduction edge at the zone-boundary point k = (0.5, 0, −0.5) has three levels within 158 meV. With it, the second pair of levels there lies 243 meV higher than the first, and the third 343 meV higher. The closest fit to one threefold level has a split-off energy of 272 meV. That doesn't count as a value, since without the coupling another level lies only 109 meV beyond them, and may be among those pairs.", "Without the coupling, the valence edge isn't a threefold level that lies clear of the other bands, so it gets no split-off energy.", "Spins at the valence edge: the band's two branches lie 19 meV apart. The edge lies 0.041 Å⁻¹ from the zone-boundary point k = (0.5, 0, −0.5), where time reversal makes them meet, and 3.1 meV higher than the band there. Near that point they part by 2αk, with a linear coefficient α of 0.24 eV Å across [0 1 0] and 0.10 along it. The spins mix Rashba's pattern with a radial one. Their component along any one axis makes up at most 50% of their squared length, with each direction of k weighted by its splitting squared. Rashba's pattern makes up 83% of the spins' squared length, with the same weights.", "Spins at the conduction edge: the band's two branches lie 131 meV apart. The edge lies 0.071 Å⁻¹ from the zone-boundary point k = (0.5, 0, −0.5), where time reversal makes them meet, and 46 meV lower than the band there. Near that point they part by 2αk, with a linear coefficient α of 1.04 eV Å roughly along [2 0 −3], 0.25 roughly along [3 0 2], and 0.16 at right angles to both. The spins keep mostly to one axis, along [1 0 3]. Their component along it makes up 93% of their squared length, with each direction of k weighted by its splitting squared. Rashba's pattern makes up 5% of the spins' squared length, with the same weights.", "The remaining notes are on the crystal's structure and ground state.", "Its volume ends 7% smaller than in the measured structure from which it began. The calculation leaves out thermal and zero-point expansion."]}, "run_times": {"this_property": ["r²SCAN single point (36 atoms, 18 k-points): 14 s on 4 vCPUs (AMD EPYC).", "r²SCAN single point (36 atoms, 84 k-points): 23 s on 16 vCPUs (Intel Xeon).", "r²SCAN single point with band energies, 2 runs (36 atoms, 18 k-points): 8 s (bands at 18 k-points) and 15 s (bands at 63 k-points) on 16 vCPUs (AMD EPYC).", "r²SCAN+SOC single point with band energies (36 atoms, 18 k-points, with a search for the band edges over many further k-points): 1.8 min on 16 vCPUs (AMD EPYC).", "Together these used 41 vCPU-minutes."]}}